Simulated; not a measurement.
{"formula": "MoTe2", "space_group": "P2_1/m", "property": "dilute substitutional solute", "of": {"solute": "La"}, "method": {"name": "r²SCAN+rVV10 supercell, relaxed in a fixed cell and corrected for its strain", "program": "dft", "known_error": "In pure non-magnetic metals, plain r²SCAN missed 22 measured heats of solution by 0.13 eV on average and up to 0.5, 32 changes of volume by 0.6 Å³ and up to 3.8, with transition metals' the worst, and 18 bindings with a vacancy by 0.07 eV and up to 0.2, and all three heats at saturation were 0.3 to 0.7 eV too high; no compound was checked."}, "notes": ["One atom of La took the place of one of Mo or Te in a supercell of 48 atoms that repeats every 9.4 Å, and the atoms were relaxed in the fixed cell. Each of six unlike sites was calculated.", "An element's sites are numbered in the order in which the structure lists them.", "The values leave out spin–orbit coupling."], "values": {"replaces": "Mo", "site": ["Mo", "2e", 0.1791, 0.25, 0.4929], "heat_of_solution_from_its_element_eV": -1.5, "chemical_potential_of_the_replaced_atom_for_that_heat_from_its_element_eV": -0.87, "replaces_at_saturation": "Te", "site_at_saturation": ["Te", "2e", 0.5614, 0.25, 0.3976], "heat_of_solution_at_saturation_eV": 2.86, "change_of_volume_Å3_per_solute_atom": 17.2}, "structure": {"cell": {"a": 6.321, "b": 3.493, "c": 14.178, "beta": 92.65}, "sites": [["Mo", "2e", 0.1791, 0.25, 0.4929], ["Mo", "2e", 0.6807, 0.25, 0.0074], ["Te", "2e", 0.0838, 0.25, 0.1022], ["Te", "2e", 0.4078, 0.25, 0.8549], ["Te", "2e", 0.5614, 0.25, 0.3976], ["Te", "2e", 0.9356, 0.25, 0.645]], "relaxed_in": "r²SCAN+rVV10", "starting_structure": "a calculated one from the Materials Project"}, "ground_state": {"method": "r²SCAN+rVV10", "program": "dft", "energy_above_hull_meV_per_atom": 15, "magnetic_order": "none"}, "notes_on_the_results": {"notes": ["Its heat of solution on Mo1 is −1.50 eV, counted from double hcp La (space group P6_3/mmc), so dissolving it gives off heat. That is for the growth of the host that favours the solute most, with a chemical potential, counted from the element at 0 K, of −0.87 eV for Mo, in equilibrium with elemental Te. The heat would be −1.48 eV on Te3, −1.44 eV on Mo2, −1.43 eV on Te1, −1.02 eV on Te4 and −1.01 eV on Te2, in the growth that favours each. So those differences needn't be site preferences. The La prefers the site of Mo1 to that of Te3 by 0.31 eV where the host is grown poorest in Mo, and the site of Te3 to that of Mo1 by 0.57 eV where it is poorest in Te. At saturation the heat on Te3 is 2.86 eV, with chemical potentials, counted from the elements at 0 K, of −4.34 eV for La and −0.29 eV for Te, in equilibrium with solid Mo₃Te₄ from the Materials Project and solid LaTe₂ from the Materials Project. The higher the heat at saturation, the less dissolves.", "With the La on Mo1, relaxing moves the nearest atoms: 6 Te by between 0.29 Å inwards and 1.07 Å outwards; 2 Mo by 0.02 Å outwards. The La ends 0.98 Å off the site, and as nearest neighbours has 6 Te at 2.98 to 3.21 Å. By the cell's stress and the host's bulk modulus, each atom of La would swell the crystal by 17.2 Å³, or 66% of a mean atom's volume. For the fixed cell's strain, 0.05 eV has been taken off its energy there. For a large misfit, larger cells changed the heats by up to 0.2 eV in our three tests, and may change them by more. This state has no moments, and no run started with one on the solute.", "On Te3 the La would change the volume by +1.6 Å³, ends 0.54 Å off the site, has a moment of 0.10 μB, and has 3 Mo at 3.25 to 3.28 Å and 10 Te at 3.42 to 3.87 Å. On Mo2 it would change the volume by +17.6 Å³, ends 0.91 Å off the site, has next to no moment, and has 6 Te at 2.98 to 3.21 Å. On Te1 it would change the volume by +1.6 Å³, ends 0.53 Å off the site, has a moment of 0.11 μB, and has 3 Mo at 3.25 Å and 10 Te at 3.41 to 3.84 Å. On Te4 it would change the volume by −2.8 Å³, ends 1.13 Å off the site, has next to no moment, and has 7 Te at 3.25 to 3.55 Å and 3 Mo at 3.37 to 3.77 Å.", "No site between the atoms was calculated. Each cell was relaxed again after the La had been pushed 0.3 Å off its place, so that no symmetry could hold it. That gained no more than 0.02 eV. A lower form may still have been missed. Zero-point motion and the entropy of vibrations are left out.", "The remaining notes are on the crystal's structure and ground state.", "The crystal lies 15 meV per atom above another structure of this formula, a measured one (COD 9009147) in space group P6_3/mmc."]}, "run_times": {"this_property": ["Choice of a supercell: 3 s on 16 vCPUs (Intel Xeon).", "r²SCAN+rVV10 single point (12 atoms, 480 k-points): 21 s on 16 vCPUs (AMD EPYC).", "r²SCAN+rVV10 single point, 17 runs: from 19 s (12 atoms, 480 k-points) to 4.9 min (48 atoms, 120 k-points, spin-polarised) on 16 vCPUs (AMD EPYC), summing to 34 min.", "r²SCAN+rVV10 relaxation in a fixed cell, 21 runs (48 atoms, 16 k-points): from 49 s (5 steps) to 5.2 min (spin-polarised, 10 steps) on 16 vCPUs (AMD EPYC), summing to 40 min.", "Together these used 20 vCPU-hours.", "Its runs, timed or not, include those on the perfect crystal, but not any shared ones behind its elements' energies and its competing phases."]}}